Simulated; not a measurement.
{"step": "chd* → cyclo[CH2CHCHCHCHCH]* + H*", "covered_by": "(Cp)*, 3 in the cell, or 1.9 a nm²", "abbreviations": {"chd": "1,3-cyclohexadiene, C6H8", "Cp": "cyclopentadienyl, C5H5"}, "face": "Rh(111)", "about": "Part of a network of reactions for the thermal atomic layer deposition of Rh on itself. The slab was cut from the crystal at rev-vdW-DF2's lattice (a = 3.811 Å), and is 6.6 Å thick, with its lowest 50% of atoms held. In rev-vdW-DF2's tests of this slab with Cl, CO and an adatom, a finer k-mesh than the energies' moved an energy of adsorption by up to 0.01 eV (0.6%), a wider cell (where the site was the same) by 0.04 eV (2.1%), and more held layers by 0.06 eV (3.0%), where the percentages are of those energies' mean size. The clean slab has no moment in rev-vdW-DF2, but r²SCAN+rVV10 has a magnetic state that is 3 meV an atom lower, which isn't used.", "method": "Plane-wave PAW DFT in our DFT code. rev-vdW-DF2 made the structures and vibrations, from starts that learned potentials proposed, and r²SCAN+rVV10, optB88-vdW and RPBE are single points on those structures. optB88-vdW is close kin to rev-vdW-DF2, so their agreement shows little. RPBE has no dispersion, so it binds large fragments too weakly, to the slab and to each other. A star marks what is adsorbed. Energies are electronic, with no zero-point energy unless they say so. PET-MAD ran with D3 dispersion. The slab is Rh100, with its lowest 50 atoms held, in a cell of 1.57 nm² by 25 Å, with a dipole correction. Its k-mesh is 2×2 shifted for structures and 3×3 for energies, which are extrapolated from a Gaussian smearing of 0.2 eV. Each energy had a search for lower electronic states. rev-vdW-DF2's also tested for a magnet, and the other methods have spin only where it found one. In a bond or a structure the slab's atoms are marked (s) and the layer's (l), and z is from the slab's highest atom under the layer alone. Atoms count as bonded within 1.22 times the sum of their covalent radii plus 0.1 Å, and hollows of different stacking aren't told apart. Wavenumbers are with the slab held still, so by the reduced mass the stretch of a bond to one of its atoms is too low, by up to about half where that atom is much the lighter. The layer is held still too, so the stretch of a heavy atom's bond to one of its light atoms can be several times too low. The layer's copies are spectators, and whatever the equation names is added to them. Every structure has that same count, which stay whole on the slab but are arranged anew, and its energy is taken against the layer alone, as its own search arranged it, which needn't be the lowest way. What is added can squeeze the spectators into the rest of a small cell, which can cost more than on a wide face at this coverage. Only a metal atom that is added, bare or in a complex, may bond to spectators, and not if one of its ligands is their like. Any other bond to one counts as another species, and so as another step. Whether such a layer would form, or last at a process's temperature, isn't tested here. Each reactant and product is at its lowest found, in a cell of its own with the whole layer.", "the_layer_alone_in_rev-vdW-DF2": {"copies_by_their_bonds": {"C to 1 Rh (×5)": 3}}, "search": "The learned potential PET-MAD began 18 scans and 40 guesses with the bonds half made, tried tops in 96 further arrangements of the spectators, and refined the lowest. DFT tried 3 of its lowest paths, and a lower one may exist. Moves between sites, of the spectators too, are taken to be faster than the step.", "known_errors": ["Against 15 barriers of small molecules on Ru, Rh, Ir and NiAl, derived from measurements (three are those of functionals that match molecular beams, one of them RPBE), the mean absolute error was 0.41 eV (46% of the mean size) in rev-vdW-DF2, 0.50 (55%) in r²SCAN+rVV10, 0.35 (39%) in optB88-vdW and 0.16 (18%) in RPBE. On average rev-vdW-DF2 put the 7 from the gas 0.56 eV (77%) too low, the 5 splittings on the surface 0.29 eV (31%) too low and the 3 recombinations 0.28 eV (22%) too high. In rev-vdW-DF2, 29 differences between them of over 0.2 eV (0.87 on average) were 58% off, and 86% had the right sign. So rev-vdW-DF2 missed our pass mark (0.2 eV and 25%, with differences under 50% off and 85% right in sign). RPBE met it. Trends between faces are barely tested. No measured case had a halogen, a precursor or a large ligand, or was on Mo or a silicide.", "That check is of clean faces. Among spectators only two values were checked, water's binding among O on Ru and CO's barrier to burning among O on Rh (with 0.44 of a layer, against the measured 0.5), and the mean absolute error was 0.18 eV (20% of the mean size) in rev-vdW-DF2, 0.33 (37%) in r²SCAN+rVV10, 0.18 (21%) in optB88-vdW and 0.27 (30%) in RPBE. These are too few for a pass.", "A lower arrangement may exist. A fragment that is no step's reactant has seldom had such a start.", "Of 161 random states and tops on covered faces, a search twice as long from another seed found one lower by over 0.1 eV for 29 (18%), by 1.12 eV at most, and only a higher one for 25. It found one for 1 of the 2 that had none.", "In 14 random cases with no spin in the narrower cells, VASP's r²SCAN+rVV10 gave the saddles' heights over their two ends within 0.008 eV of this program's on average (1.0% of their mean size), and 0.04 eV at worst."], "outcome": "The top is a saddle that was converged on DFT's forces, with a negative curvature along its mode. DFT relaxations from its two sides gave the structures before and after it. Those could stop at 0.05 eV/Å, so either may be a shelf and no true minimum.", "top_above_the_reactants_eV": {"covered": {"rev-vdW-DF2": 0.35, "r²SCAN+rVV10": 0.32, "optB88-vdW": 0.44, "RPBE": 0.44, "range": "0.12 eV, 31% of their mean size (0.12 eV without RPBE)"}, "clean": {"rev-vdW-DF2": 0.29, "r²SCAN+rVV10": 0.28, "optB88-vdW": 0.32, "RPBE": 0.31}}, "top_above_the_free_molecule_eV": {"covered": {"rev-vdW-DF2": -1.81, "r²SCAN+rVV10": -2.23, "optB88-vdW": -1.66, "RPBE": 0.32, "range": "2.55 eV, 169% of their mean size (0.57 eV without RPBE)", "signs": "differ, but only by RPBE's"}, "clean": {"rev-vdW-DF2": -2.11, "r²SCAN+rVV10": -2.53, "optB88-vdW": -1.98, "RPBE": -0.39}}, "rise_of_the_top_from_the_clean_face_eV": {"rev-vdW-DF2": 0.3, "r²SCAN+rVV10": 0.3, "optB88-vdW": 0.32, "RPBE": 0.71, "range": "0.41 eV, 101% of their mean size (0.02 eV without RPBE)", "signs": "agree"}, "rates": {"about": "By transition-state theory, at kT/h over the highest in free energy of the top and the two sides, with no tunnelling, diffusion or count of equivalent paths. Where two fragments meet, a constant is per site, and is to be multiplied by both coverages. The adsorbate's atoms vibrate harmonically on a rigid slab, with imaginary modes and those under 50 cm⁻¹ raised to that, which understates the entropy of what is loosely bound. They leave out the layer's own vibrations and the entropy of its arrangements. The products apart have no energy here, so no rise to them is counted.", "°C": [200, 300, 400], "forward": {"rev-vdW-DF2_zero_point_change_to_the_top_eV": -0.1, "rev-vdW-DF2_prefactor_over_the_top_at_300_°C_per_s": "5.8e+12", "log10_rate_constant_per_s": {"rev-vdW-DF2": [10.1, 10.6, 11.0], "r²SCAN+rVV10": [10.4, 10.8, 11.2], "optB88-vdW": [9.1, 9.8, 10.3], "RPBE": [9.1, 9.8, 10.3], "range": [1.3, 1.0, 0.9], "range_without_RPBE": [1.3, 1.0, 0.9]}}, "from_the_gas": {"about": "Of an ideal gas that is trapped at every collision, and then either leaves or takes this step, on 15 sites a nm². It assumes a free way to where the path begins, which may be a ready hole in the layer, so the real chance may be orders of magnitude lower.", "collisions_per_site_and_s_at_10_Pa": [9000.0, 8200.0, 7600.0], "log10_chance_per_collision_if_the_way_in_is_free": {"rev-vdW-DF2": [0.0, 0.0, 0.0], "r²SCAN+rVV10": [0.0, 0.0, 0.0], "optB88-vdW": [0.0, 0.0, 0.0], "RPBE": [-8.2, -7.7, -7.3], "range": [8.2, 7.7, 7.3], "range_without_RPBE": [0.0, 0.0, 0.0]}}}, "in_rev-vdW-DF2": {"apart": {"chd*": "C to 1 Rh (×4)", "H*": "H to 3 Rh"}, "along_the_path": {"before": {"eV_against_the_top_on_the_structures_mesh": -0.36, "parting_C10–H12_Å": 1.1, "bonded": "C to 1 Rh (×4)"}, "top": {"eV_against_the_top_on_the_structures_mesh": 0.0, "parting_C10–H12_Å": 1.29, "bonded": "C to 1 Rh (×5); H to 1 Rh"}, "after": {"eV_against_the_top_on_the_structures_mesh": -0.48, "parting_C10–H12_Å": 2.21, "bonded": "C to 1 Rh (×5); H to 3 Rh"}}, "at_the_top": {"bonds_to_the_slab_Å": {"C1–Rh(s)": [2.13], "C3–Rh(s)": [2.23], "C5–Rh(s)": [2.14], "C10–Rh(s)": [2.31], "H12–Rh(s)": [1.78], "C13–Rh(s)": [2.17]}, "own_bonds_Å": {"C1–C3": 1.46, "C3–C5": 1.43, "C5–C7": 1.51, "C7–C10": 1.53, "C10–H12": 1.29, "C1–C13": 1.46, "C10–C13": 1.48}, "bader_charge_e": -0.18, "bader_charges_e": {"C1": -0.07, "C3": -0.09, "C5": -0.07, "C7": 0.06, "C10": -0.06, "C13": -0.08}, "work_function_eV": {"the_layer_alone": 4.02, "with_it": 3.68}, "wavenumbers_cm-1": "90i 110 120 139 212 322 358 409 509 530 544 645 746 758 791 815 838 884 913 940 951 991 1048 1104 1116 1172 1222 1259 1285 1322 1353 1356 1393 1412 1541 2861 2913 2959 2974 2995 3007 3010", "to_the_nearest_spectators_Å": ["H4–H(l) 2.15", "H8–H(l) 2.15", "H8–H(l) 2.49"], "structure_Å": "C1 0.00 0.00 1.94; H2 -0.83 0.53 2.42; C3 -0.03 -1.46 1.96; H4 -1.01 -1.92 2.14; C5 1.15 -2.23 2.15; H6 1.02 -3.28 2.47; C7 2.36 -1.55 2.76; H8 3.27 -2.14 2.56; H9 2.23 -1.53 3.87; C10 2.54 -0.11 2.29; H11 3.24 0.47 2.90; H12 3.36 -0.24 1.30; C13 1.31 0.64 1.98; H14 1.31 1.70 2.26; Rh(s) -0.46 0.28 -0.12; Rh(s) 0.89 -2.11 0.04; Rh(s) 2.23 0.32 0.04; H(l) -1.94 -3.83 2.47; H(l) 5.25 -1.32 2.49; H(l) 4.88 -4.04 2.52"}}, "notes": ["Some of the clean face's values are from a cell of another width.", "On the clean face, the saddle's mode hardly changes the reacting C–H distance, so it's mainly another motion, such as a turn, a slide or an approach to the slab."], "doubts": ["The barrier to getting through the layer from the gas has no estimate here, and may be what limits this step."], "run_times": ["a search for a fragment's layers with the learned potential PET-MAD (160 atoms): 1,438 s on 16 vCPUs (AMD EPYC).", "anneals by molecular dynamics, and relaxations with a learned potential, and not DFT (130 atoms): 100 s on one shared H100.", "relaxations with a learned potential, and not DFT (130 atoms): 1 s on one shared H100.", "rev-vdW-DF2 relaxation of a slab in our DFT code, 4 runs (130 atoms): 118 to 147 s each on 16 vCPUs (AMD EPYC).", "rev-vdW-DF2 single point on a slab in our DFT code, with a search for lower electronic states, 3 runs (130 to 144 atoms): 117 to 1,138 s each on 16 vCPUs (AMD EPYC).", "a search for a fragment's poses with the learned potential PET-MAD (114 atoms): 579 s on 16 vCPUs (AMD EPYC).", "a search for a step's saddles with the learned potential PET-MAD, 2 runs (114 to 144 atoms): 779 to 1,847 s each on 16 vCPUs (AMD EPYC).", "a search for a fragment's poses among spectators with the learned potential PET-MAD (144 atoms): 951 s on 16 vCPUs (Intel Xeon).", "rev-vdW-DF2 search for a saddle and its ends in our DFT code, with the learned potential PET-MAD choosing the steps (144 atoms): 2,228 s on 16 vCPUs (Intel Xeon).", "r²SCAN+rVV10 single point on a slab in our DFT code, with a search for lower electronic states, 2 runs (130 to 144 atoms): 287 to 620 s each on 16 vCPUs (AMD EPYC, Intel Xeon).", "optB88-vdW single point on a slab in our DFT code, with a search for lower electronic states, 2 runs (130 to 144 atoms): 89 to 423 s each on 16 vCPUs (AMD EPYC, Intel Xeon).", "RPBE single point on a slab in our DFT code, with a search for lower electronic states, 2 runs (130 to 144 atoms): 79 to 193 s each on 16 vCPUs (AMD EPYC, Intel Xeon).", "rev-vdW-DF2 force constants of an adsorbate by finite differences in our DFT code, 3 runs (144 atoms): 913 to 3,571 s each on 16 vCPUs (AMD EPYC, Intel Xeon)."]}